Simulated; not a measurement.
{"formula": "Sc2AgGa3", "space_group": "Pmm2", "property": "Bader charges", "method": {"name": "r²SCAN, with Bader's analysis of the density", "program": "our DFT code", "known_error": "In our tests on over 100 crystals, our DFT code's and VASP's mean charges of an element differed by 0.01 e in the median, and by about 0.3 e at most, in perchlorates, where our DFT code's match a calculation with all the electrons."}, "notes": ["Sites are numbered by element in the order of the structure's list, and are given only where an element's atoms differ by 0.05 e or more.", "A Bader charge is not an oxidation state: in a salt it's usually smaller, and in an alloy it also counts how the atoms share the space.", "Our own script averages the atoms' charges, and gives any maximum of the density on a bond between two like atoms of a non-metal or metalloid to those atoms.", "Electrons between the atoms, as in an electride, count as an atom's unless the density has a maximum there."], "caution": "The crystal's structure or ground state is in some doubt; see the notes after the results.", "structure": {"cell": {"a": 3.227, "b": 4.407, "c": 7.589}, "sites": [["Sc", "1a", 0, 0, 0], ["Sc", "1b", 0, 0.5, 0.4801], ["Ag", "1c", 0.5, 0, 0.6597], ["Ga", "1c", 0.5, 0, 0.3241], ["Ga", "1d", 0.5, 0.5, 0.1552], ["Ga", "1d", 0.5, 0.5, 0.8242]], "relaxed_in": "r²SCAN", "starting_structure": "a calculated one, made by putting other elements into a structure from the Materials Project or the Crystallography Open Database and relaxing it with the learned potential PET-OMat"}, "values": {"mean_charges_e": {"Sc": 1.47, "Ag": -0.88, "Ga": -0.68}, "charges_of_unlike_sites_e": {"Ga1": -0.71, "Ga2": -0.79, "Ga3": -0.55}, "mean_basin_volumes_Å3": {"Sc": 12.1, "Ag": 22.3, "Ga": 20.5}}, "ground_state": {"method": "r²SCAN", "program": "our DFT code", "energy_above_hull_meV_per_atom": 7, "magnetic_order": "ferromagnetic", "kind_of_order_is_decided_in_this_method": false}, "notes_on_the_results": {"notes": ["The remaining notes are on the crystal's structure and ground state.", "The crystal lies 7 meV per atom above another structure of this formula, one built by analogy with a form of Y₂AgGa₃, in space group P3m1.", "DFT often gives a metal weak moments that the real one lacks, so this one's may not be real."]}, "run_times": {"this_property": ["Our DFT code, r²SCAN single point with Bader charges (6 atoms, 840 k-points, spin-polarised): 2.1 min on 4 vCPUs (AMD EPYC)."]}}